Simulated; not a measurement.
{"formula": "IrSbS", "space_group": "P2_13", "property": "Pockels effect", "method": {"name": "r²SCAN perturbation theory for χ⁽²⁾, the Raman tensors, the Born charges and the vibrations at Γ, in a clamped cell at 0 K and at low optical frequency", "program": "The DFT code, with our own scripts for combining those by Veithen, Gonze and Ghosez's formula", "known_error": "In our tests on ten bulk crystals with gaps over 1.5 eV in r²SCAN, a main entry was typically 16% from the measured one and 0.6 to 1.3 times it, but three or four times off against films of AlN and GaN, and other entries were rougher."}, "notes": ["r is in Voigt's notation, with x, y and z along a, b and c. Symmetry gives the entries that aren't listed, and all change sign in the inverted crystal.", "Each largest value is over all polarisations of the light and directions of the field. The field's sense, which isn't given, is the one that makes r positive, and its parts' signs follow that.", "A field E changes the refractive index n by −n³rE/2.", "A direction in square brackets is a lattice vector's.", "The values leave out spin–orbit coupling.", "The remaining notes are on the crystal's structure and ground state.", "The gap in r²SCAN is typically 20 to 30% too narrow, by our tests.", "With spin–orbit coupling a gap in r²SCAN is usually too narrow, so it needn't be nearer the real one than the gap without."], "values": {"largest_r_pm_per_V": 0.46, "largest_n3r_pm_per_V": 25.7, "largest_n3r_over_the_permittivity_along_the_field_pm_per_V": 1.37, "of_the_largest_r": {"light_polarised": "along [111]", "field": "along [111]", "electrons_part_pm_per_V": 0.35, "ions_part_pm_per_V": 0.12, "clamped_permittivity_along_the_field": 18.8, "vibrations_that_give_most": [{"frequency_cm-1": 169, "part_pm_per_V": 0.13, "kinetic_energy": "77% on Sb and 21% on Ir"}, {"frequency_cm-1": 213, "part_pm_per_V": -0.07, "kinetic_energy": "71% on Sb and 27% on Ir"}, {"frequency_cm-1": 154, "part_pm_per_V": 0.05, "kinetic_energy": "92% on Ir"}]}, "r_pm_per_V": {"r41": 0.4}, "electrons_parts_pm_per_V": {"r41": 0.3}, "ions_parts_pm_per_V": {"r41": 0.1}, "refractive_index": 3.813}, "structure": {"cell": {"a": 6.073}, "sites": [["Ir", "4a", 0.0119, 0.0119, 0.0119], ["Sb", "4a", 0.3779, 0.3779, 0.3779], ["S", "4a", 0.6164, 0.6164, 0.6164]], "relaxed_in": "r²SCAN", "starting_structure": "a calculated one from the Materials Project"}, "ground_state": {"method": "r²SCAN", "program": "dft", "energy_above_hull_meV_per_atom": 0, "magnetic_order": "none"}, "notes_on_the_results": {"notes": ["The electrons' response keeps r²SCAN's own gap, which is about 1.9 eV on its k-mesh, though a mesh can miss the band edges. The cell is clamped, as above its acoustic resonances, so the part that a piezoelectric strain adds is left out.", "The product n³r is largest for about the same light and field as r.", "The ratio of n³r to the clamped permittivity along the field is largest for about the same light and field as r."]}, "run_times": {"this_property": ["r²SCAN DFPT Raman tensors and χ⁽²⁾ with their ground state (12 atoms, 4×4×4 k-mesh, further k-points of its own for the field's response): 54 s on 16 vCPUs (AMD EPYC).", "r²SCAN DFPT Γ-point phonons, permittivity and Born charges with their ground state (12 atoms, 5×5×5 k-mesh, further k-points of its own for the field's response): 39 s on 16 vCPUs (AMD EPYC).", "Together these used 25 vCPU-minutes."]}}